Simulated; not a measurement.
{"formula": "CaCeI4", "space_group": "P2/m", "property": "magnetic ground state among collinear orders", "method": {"name": "r²SCAN+rVV10", "program": "dft", "known_error": "On compounds of Ce, Yb and the actinides in our tests, it told rightly whether a magnet has a net moment or is an antiferromagnet in 29 of 41, and gave moments to 30 of 43 that have no magnetic order. Its competing phases and elements may have used any of our builds. Put on one zero, their energies agreed within 0.13 meV per atom in nine of ten, but about one magnetic run in fifty ended in another state."}, "notes": ["The moments are spins alone, and a site's is that within a sphere whose radius is about 0.4 of its atom's shortest bond.", "The values with spin–orbit coupling rest on a further run, with no atom moved and the spins started along c. All the others leave it out. A small change in Ce's spin doesn't show that the coupling matters little.", "r²SCAN leaves the 4f electron of trivalent Ce at the Fermi level, which can make an insulator a metal. A partly filled 4f shell has several states in r²SCAN, and a calculation can end in one that is up to 0.1 eV per atom above the lowest.", "Without a U, r²SCAN+rVV10 can turn an insulating oxide or halide with moments into a metal.", "r²SCAN+rVV10 can give a metal moments that are too large, or that the real one lacks, and can choose the wrong order.", "The moment on Ce is the spin alone, without the orbital moment, which opposes the spin and is usually larger."], "caution": "Some of these results are doubtful; see the notes after them.", "values": {"magnetic_order": "antiferromagnetic", "kind_of_order_is_decided_in_this_method": false, "net_moment_μB_per_formula_unit": 0.0, "site_moments_μB": {"Ce": [1.57, -1.57]}, "with_spin_orbit": {"sizes_of_spin_moments_μB": {"Ce": 1.55}}, "without_it_on_the_same_k_points": {"sizes_of_spin_moments_μB": {"Ce": 1.57}}, "list_of_orders": [{"order": "the ground state's order (spins opposed in none of the Ce–Ce pairs at 4.30 Å, all at 7.61 Å and none at 8.04 Å)", "energy_meV_per_magnetic_atom": -2.6}, {"order": "spins opposed in none of the Ce–Ce pairs at 4.30 Å, half at 7.61 Å and none at 8.04 Å", "energy_meV_per_magnetic_atom": -1.1}, {"order": "parallel spins", "energy_meV_per_magnetic_atom": 0}, {"order": "spins opposed in none of the Ce–Ce pairs at 4.30 Å, none at 7.61 Å and all at 8.04 Å", "energy_meV_per_magnetic_atom": 2.1}, {"order": "spins opposed in all of the Ce–Ce pairs at 4.30 Å, none at 7.61 Å and all at 8.04 Å", "energy_meV_per_magnetic_atom": 97}]}, "structure": {"cell": {"a": 8.045, "b": 4.304, "c": 7.609, "beta": 109.41}, "sites": [["Ca", "1a", 0, 0, 0], ["Ce", "1e", 0.5, 0.5, 0], ["I", "2m", 0.2252, 0, 0.735], ["I", "2n", 0.2457, 0.5, 0.2554]], "relaxed_in": "r²SCAN+rVV10", "starting_structure": "a calculated one from the Alexandria database"}, "ground_state": {"method": "r²SCAN+rVV10", "program": "dft", "energy_above_hull_meV_per_atom": 57}, "notes_on_the_results": {"notes": ["By their coarse meshes of k-points, the list's energies can be several meV off.", "Another structure of this formula, one built by analogy in space group C2/c, lies 16 meV per atom below the crystal.", "The magnetic order is undecided, since the lowest states are too close to rank with confidence. One of them has a net moment of 2.0 μB per formula unit, and the values are for another. Spins are parallel out to 4.30 Å, and opposed in all of the Ce–Ce pairs at 7.61 Å and in none at 8.04 Å. The spins form alternating (001) layers, 7.2 Å apart.", "This is the lowest state found from 15 collinear starts. The list's distances and energies, per Ce, are from rougher runs with fewer k-points, on the structure relaxed from parallel spins. With the full k-points, and relaxed only where that promised a gain, this state lies 1.2 meV per Ce below parallel spins. Relaxing this order promised next to no gain, so its structure is the one to which the parallel start relaxed. The list leaves out further states, from +5.7 up."]}}